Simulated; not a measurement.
{"formula": "Li2CuRhF8", "space_group": "Cmmm", "property": "relaxed structure and formation energy", "method": {"name": "r²SCAN+U (U = 3 eV on Cu)", "program": "dft", "known_error": "On oxides, oxysalts and halides of mono- and divalent Cu in our tests, each left out of the fit of its elements' energies, it missed measured formation enthalpies by 0.02 eV per atom on average. Its competing phases and elements may have used any of our builds. Put on one zero, their energies agreed within 0.13 meV per atom in nine of ten, but about one magnetic run in fifty ended in another state."}, "notes": ["A learned potential took the relaxation's first steps, and DFT finished it. No distortion of lower symmetry was looked for, except any that an order of spins or orbitals brings, so the crystal may be unstable against one.", "The hull is built from a list of measured and predicted phases of these elements, in the same method. Most of those were relaxed by a learned potential and then loosely by DFT, which in a few left the potential's cell as it was.", "The energies of the metals with a U, and of O₂, F₂ and Cl₂, each have a shift that is fitted to measured formation enthalpies.", "A label such as F1 counts that element's sites, in the structure's order.", "The formation energy is relative to bcc Li, Cu's fitted energy, fcc Rh and F₂'s fitted energy.", "Our list of phases has no other structure of this formula, so none was compared.", "Its gap is called direct or indirect in the zone of the magnetic cell, which is twice as large as the crystal's primitive cell and folds its bands.", "The calculation leaves out spin–orbit coupling, which is strong on Rh, and can change or remove the moments, and with them the order and any gap.", "r²SCAN+U can choose the wrong magnetic order, or give one to a crystal that really has none.", "Where Cu is beyond divalent, the gap and the moments can be false: r²SCAN with a U gave both to LaCuO₃, whose films are paramagnetic metals (Wang et al., arXiv:2504.07369, 2025)."], "caution": "Some of these results are doubtful; see the notes after them.", "values": {"formation_energy_eV_per_atom": -2.277, "energy_above_hull_meV_per_atom": 22, "band_gap_eV": 0.45, "gap_is_direct": true, "least_direct_gap_eV": 0.45, "density_g_per_cm3": 4.18, "volume_Å3_per_atom": 10.99, "magnetic_order": "antiferromagnetic", "kind_of_order_is_decided_in_this_method": false, "net_moment_μB_per_formula_unit": 0.0, "dimensions_of_bonding": 3, "is_polar": false, "nearest_neighbours_Å": {"Cu–F": 1.85, "Rh–F": 1.89, "Li–F": 1.94}, "neighbours": {"Li": "6 F (2 at 1.94, 2 at 2.05 and 2 at 2.13 Å) [LiF₆ octahedron, angles 73 to 101°]", "Cu": "6 F (2 at 1.85 and 4 at 2.14 Å, the nearest two 180° apart) [CuF₆ octahedron, uneven bonds, angles 74 to 106°]", "Rh": "6 F (2 at 1.89 and 4 at 1.93 Å) [RhF₆ octahedron, angles 84 to 96°]", "F1": "1 Cu at 1.85 Å and 2 Li at 1.94 Å", "F2": "1 Rh at 1.89 Å and 2 Li at 2.13 Å", "F3": "1 Rh at 1.93 Å, 1 Li at 2.05 Å and 1 Cu at 2.14 Å"}, "shortest_distances_of_other_pairs_Å": {"Li–Li": 2.88, "Cu–Rh": 3.15, "Li–Cu": 3.47, "Li–Rh": 3.59}, "lowest_mixture_of_other_formulas": [{"formula": "Li2RhF6", "space_group": "P4_2/mnm", "share_of_atoms": 0.75, "formation_energy_eV_per_atom": -2.439, "structure_is_from": "the Materials Project"}, {"formula": "CuF2", "space_group": "P2_1/c", "share_of_atoms": 0.25, "formation_energy_eV_per_atom": -1.878, "structure_is_from": "the Materials Project"}], "energy_above_that_mixture_meV_per_atom": 22}, "structure": {"cell": {"a": 6.306, "b": 6.634, "c": 6.307}, "sites": [["Li", "4k", 0, 0, 0.2283], ["Cu", "2b", 0.5, 0, 0], ["Rh", "2c", 0.5, 0, 0.5], ["F", "4g", 0.2067, 0, 0], ["F", "4h", 0.2009, 0, 0.5], ["F", "8n", 0, 0.3058, 0.2715]], "relaxed_in": "r²SCAN+U (U = 3 eV on Cu)", "before_relaxation": {"source": "a calculated one from the Alexandria database", "space_group": "Cmmm", "cell": {"a": 6.398, "b": 6.834, "c": 6.359}, "sites": [["Li", "4k", 0, 0, 0.2363], ["Cu", "2b", 0.5, 0, 0], ["Rh", "2c", 0.5, 0, 0.5], ["F", "4g", 0.2072, 0, 0], ["F", "4h", 0.1974, 0, 0.5], ["F", "8n", 0, 0.3102, 0.2667]]}}, "notes_on_the_results": {"notes": ["Through its 6 F, Li shares edges with 2 Li, and corners with 4 Cu and 4 Rh. Through its 6 F, Cu shares edges with 2 Rh, and corners with 8 Li. Through its 6 F, Rh shares edges with 2 Cu, and corners with 8 Li.", "The magnetic order is undecided, since the lowest states are too close to rank with confidence.", "The gap depends on the order: in r²SCAN+U and on the same k-points, another state, with a net moment of 2.0 μB per formula unit, has a gap that is 0.08 eV narrower.", "Occupations of the d shells' natural orbitals, out of 1 for each spin, with U = 3 eV on Cu: Cu, majority 1.00 × 2, 0.99 × 3 and minority 1.00 × 2, 0.99 × 2, 0.21.", "The electrons with a U may settle in several states, and this is the lowest that a search found in this cell.", "The crystal has moments on Rh, which has no U, and in our tests on such compounds the gap in r²SCAN+U was typically a third of HSE06's."]}, "run_times": {"relaxation_and_ground_state": ["The learned potential PET-MAD, first guess at the structure, which DFT may not use (12 atoms): 10 s on 4 vCPUs (AMD EPYC).", "r²SCAN+U single point, 16 runs: from 8 s (12 atoms, 96 k-points, light settings) to 39 s (12 atoms, 288 k-points, spin-polarised) on 4 vCPUs (Intel Xeon), summing to 5.3 min.", "r²SCAN+U single point, 4 runs (24 atoms, spin-polarised): from 10 s (48 k-points, light settings) to 22 s (144 k-points) on 16 vCPUs (Intel Xeon), summing to 63 s.", "r²SCAN+U search for the lowest filling of the orbitals, 2 runs (spin-polarised, light settings): 17 s (24 atoms, 18 k-points) and 37 s (12 atoms, 32 k-points) on 4 vCPUs (Intel Xeon).", "r²SCAN+U relaxation (12 atoms, 150 k-points, spin-polarised, 7 steps): 10 s on 16 vCPUs (Intel Xeon).", "r²SCAN+U single point with band energies, 2 runs (24 atoms, 144 k-points, spin-polarised): 26 s (bands at 10 k-points) and 53 s (bands at 152 k-points) on 16 vCPUs (Intel Xeon).", "Together these used 66 vCPU-minutes."]}}